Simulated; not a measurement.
{"formula": "K2Li4UO6", "space_group": "P-3m1", "property": "orbital make-up of the electronic states", "method": {"name": "r²SCAN, with Löwdin's projections of the states", "program": "our DFT code", "known_error": "In our tests on 61 crystals, our DFT code and VASP agreed within 0.05 eV on a centre and 1 point on a share nine times in ten, but another choice of orbitals often changes a share by 10 to 60% of itself, and typically moves a centre by 0.1 eV, or by 0.3 for an early metal's d and 0.7 for a metal's p."}, "notes": ["Our DFT code projects the states on free atoms' orbitals, made orthogonal by Löwdin's method, and our own script averages over energy, so counts and shares are approximate.", "A shell's centre is the mean energy of the middle 80% of its filled states, over all its element's atoms, and its marks are the means around their 10% and 90% points. Its count includes its share of the bonds, so a formally empty shell has one too.", "What a shell has below the lowest energy that is counted, as in the 2s bands of N, O and F, is left out, so its count can be short.", "Energies are from the valence-band top, and states are counted down to −12 eV, or −17 for K 3p. A shell may have gaps between its marks, so its centre is a mean and needn't be a level. Weight in a distant band can pull a mark far out, and the centre too.", "In reality the 5f states of U are much changed by spin–orbit coupling and by correlation, which are left out, so their figures are only a rough guide.", "The shares of the highest filled and the lowest empty state are means over any states that are degenerate with them. Those within 0.3 eV can differ, since a flatter band nearby can outweigh that state.", "The rest of the states lies in shells that aren't named, such as most elements' outer s, or in no orbital, as between the atoms. Most metals' empty p shells aren't projected on, so their neighbours' counts and shares take in part of that weight.", "The d shell of U is wide enough to take in part of the neighbours' states, so its weight in the filled states can be too high.", "The remaining notes are on the crystal's structure and ground state.", "Where empty 5f levels set the gap, that in r²SCAN can be far narrower than a hybrid functional's, and we haven't tested it against measurement.", "With spin–orbit coupling a gap in r²SCAN is usually too narrow, so it needn't be nearer the real one than the gap without."], "structure": {"cell": {"a": 6.038, "c": 5.587}, "sites": [["K", "2d", "1/3", "2/3", 0.0387], ["Li", "1a", 0, 0, 0], ["Li", "3f", 0.5, 0, 0.5], ["U", "1b", 0, 0, 0.5], ["O", "6i", 0.1648, 0.8352, 0.7064]], "relaxed_in": "r²SCAN", "starting_structure": "a calculated one from the Materials Project"}, "values": {"filled_shells": {"K 3p": {"electrons_per_atom": 5.9, "centre_eV": -12.51, "lower_mark_eV": -12.9, "upper_mark_eV": -12.4}, "U 6d": {"electrons_per_atom": 1.9, "centre_eV": -3.23, "lower_mark_eV": -3.5, "upper_mark_eV": -2.6}, "U 5f": {"electrons_per_atom": 2.5, "centre_eV": -1.67, "lower_mark_eV": -2.5, "upper_mark_eV": -0.2}, "O 2p": {"electrons_per_atom": 4.9, "centre_eV": -1.84, "lower_mark_eV": -3.2, "upper_mark_eV": -0.3}}, "shares_within_0.3_eV_of_the_valence_band_top_percent": {"O 2p": 80, "U 5f": 11, "the rest": 9}, "shares_within_0.3_eV_of_the_conduction_band_bottom_percent": {"U 5f": 98, "the rest": 1}, "shares_of_the_highest_filled_state_percent": {"O 2p": 80, "U 5f": 11, "the rest": 9}, "shares_of_the_lowest_empty_state_percent": {"U 5f": 95, "the rest": 5}}, "ground_state": {"method": "r²SCAN", "program": "our DFT code", "energy_above_hull_meV_per_atom": 155, "magnetic_order": "none"}, "notes_on_the_results": {"notes": ["The highest energy at which K 3p holds most of the states is −12.33 eV, and the next band begins 8.70 eV above that."]}, "run_times": {"this_property": ["Our DFT code, r²SCAN single point with density of states (13 atoms, 5×5×5 k-mesh, 1,210-point k-mesh for the density of states): 12 s on 16 vCPUs (AMD EPYC)."]}}